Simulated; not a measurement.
{"subject": "Diffusion of Mg along the Σ3 (111)[1-10] symmetric tilt boundary of Ir (fcc)", "series": ["Solutes and the host's own atoms diffusing along the Σ3 (111)[1-10] symmetric tilt boundary of Ir (fcc), in which the moving element changes", "Diffusion of Mg along grain boundaries of Ir (fcc), in which the boundary changes", "Diffusion of Mg along the Σ3 (111)[1-10] symmetric tilt boundary of metals, in which the host changes"], "method": "Plane-wave PAW r²SCAN, at a cutoff of 570 eV, with no spin–orbit coupling, zero-point energy, tunnelling or entropy. The periodic cell has 144 sites and one defect, 9.4 Å from its images. Its size is fixed, as are the atoms at its second boundary, 13.3 Å away. The perfect crystal's cell has 108 sites, and meshes that are about as dense. A learned potential proposed the defect's forms and the hops between them, some of several atoms at once, within about 4.5 Å of the boundary. An optimiser of ours then relaxed on r²SCAN's forces the forms that might be lowest, and the forms and saddles of the lowest routes, aiming at 0.03 eV/Å, on 6 k-points and with a Gaussian smearing of 0.25 eV. Those runs had no spin. Hops in which atoms pass from site to site in a ring round the cell were left out. Each relaxed hop was traced from end to end, in steps that move no atom by more than about 1 Å, so a short one may have no points but its ends and its top. No frequencies were calculated. Each energy is a single point on 30 k-points, with a search for lower electronic states, extrapolated from a smearing of 0.15 eV. There the program solves a few k-points and interpolates to the rest, and the search's trials take a coarser mesh. The other methods are such single points on r²SCAN's deciding structures, on 30 k-points, scaled to their own volume of Ir: PBEsol (330 eV, lengths × 0.9959) and RPBE (330 eV, lengths × 1.011). Lengths, charges and moments are r²SCAN's. A route is a chain of hops that carries Mg on without end, at least partly along the named direction, and its migration barrier is its highest point over that defect's lowest form. A guest and its vacancy or extra atom travel together, within about half the cell's width, so routes on which they part are left out. Each activation energy counts from the lowest state in its own cell, so where the boundary binds the mover it can have a higher one than the crystal and still carry more. An activation energy adds the cost of forming that defect from the lowest state of Mg in the same cell, with the host's atoms taken from or given to the perfect crystal.", "known_errors": "In random cases without a gap, a second search, twice as hard and on another potential, changed the easiest direction's value by 0.03 eV on average (2% of the mean value), and by over 0.1 eV in 4 of 32, and the other direction's by 0.02 eV on average (1% of the mean value), and by over 0.1 eV in 3 of 32. In tests, mostly of metals' grain boundaries, a new search in a cell of about twice the area changed the easiest direction's value by 0.15 eV on average (8% of the mean value), and by over 0.1 eV in 7 of 12, and the other direction's by 0.13 eV on average (6% of the mean value), and by over 0.1 eV in 3 of 11. One ordered boundary or interface at 0 K isn't a real one, which is more disordered and has many routes.", "lab_check": "This sort missed its lab check, of activation energies in metals. Differences between guests in one metal were off by 0.41 eV, or 148% of their measured size. Differences between metals' self-diffusion were off by 0.50 eV, or 54% of their measured size. Most guests' measurements are of the triple product, which includes segregation, and were compared with the route's top over the guest in the perfect crystal. The median of three of our higher-energy boundaries stood for a polycrystal. Each was taken in its easiest direction, though a real polycrystal needs the harder ones too.", "clean_boundary": {"method": "r²SCAN", "crystal": "fcc", "sigma": 3, "disorientation_deg": 60.0, "excess_volume_A": 0.0, "work_of_separation_J_m2": 4.87, "roomiest_hole_radius_A": 1.93, "roomiest_hole_radius_in_the_bulk_A": 1.92, "repeat_in_coincidence_cells": 1, "found_by": "A search of 3,887 trials on interatomic potentials, ranked by the learned PET-MAD, varied the grains' slide, the boundary's number of atoms and its repeat, at the crystal's composition. r²SCAN relaxed the lowest candidates, and this is the lowest of those that ended soundly, or the simplest that ties with it."}, "in_the_perfect_crystal": [{"defect": "Mg on a site", "searched": {"PET-MAD": {"starts": 5, "forms": 1}, "r²SCAN": {"forms": 1}}, "forms": [{"form": "A", "Mg": {"neighbours_A": {"Ir": [2.73, 2.73, 2.73, 2.73, 2.73, 2.73, 2.73, 2.73, 2.73, 2.73, 2.73, 2.73]}, "next_atom_beyond_those_A": 3.82, "Voronoi_volume_A3": 14.4, "from_the_nearest_Ir_site_A": 0.0, "Bader_charge_e": 1.64}, "over_the_lowest_form_eV": {"r²SCAN": 0.0}}], "lowest_form_over_the_lowest_state_of_Mg_here_eV": {"r²SCAN": 0.0, "PBEsol": 0.0, "RPBE": 0.0}}, {"defect": "Mg in place of Ir, with one Ir vacancy", "searched": {"PET-MAD": {"starts": 20, "forms": 5, "paths": 14}, "r²SCAN": {"forms": 4, "paths": 2, "further_tops_looked_at": 1}}, "forms": [{"form": "A", "Mg": {"neighbours_A": {"Ir": [2.72, 2.72, 2.72, 2.72, 2.73, 2.73, 2.75, 2.75, 2.75, 2.75, 2.75, 2.79]}, "next_atom_beyond_those_A": 3.79, "Voronoi_volume_A3": 14.5, "from_the_nearest_Ir_site_A": 0.04, "Bader_charge_e": 1.65}, "emptiest_Ir_site_before_it_was_emptied": {"neighbours_A": {"Ir": [2.72, 2.72, 2.72, 2.72, 2.72, 2.72, 2.72, 2.72, 2.72, 2.72, 2.72, 2.72]}, "next_atom_beyond_those_A": 3.84, "Voronoi_volume_A3": 14.2}, "nearest_atom_to_that_site_now_A": 2.64, "Mg_to_that_A": 5.39, "over_the_lowest_form_eV": {"r²SCAN": 0.0}}, {"form": "B", "Mg": {"neighbours_A": {"Ir": [2.73, 2.73, 2.73, 2.73, 2.73, 2.73, 2.73, 2.73, 2.73, 2.73, 2.73, 2.73]}, "next_atom_beyond_those_A": 3.82, "Voronoi_volume_A3": 14.4, "from_the_nearest_Ir_site_A": 0.01, "Bader_charge_e": 1.64}, "emptiest_Ir_site_before_it_was_emptied": {"neighbours_A": {"Ir": [2.72, 2.72, 2.72, 2.72, 2.72, 2.72, 2.72, 2.72, 2.72, 2.72, 2.72, 2.72]}, "next_atom_beyond_those_A": 3.84, "Voronoi_volume_A3": 14.2}, "nearest_atom_to_that_site_now_A": 2.67, "Mg_to_that_A": 7.19, "over_the_lowest_form_eV": {"r²SCAN": 0.03}}, {"form": "C", "Mg": {"neighbours_A": {"Ir": [2.72, 2.72, 2.73, 2.73, 2.73, 2.73, 2.73, 2.73, 2.73, 2.73, 2.75, 2.75]}, "next_atom_beyond_those_A": 3.82, "Voronoi_volume_A3": 14.4, "from_the_nearest_Ir_site_A": 0.01, "Bader_charge_e": 1.64}, "emptiest_Ir_site_before_it_was_emptied": {"neighbours_A": {"Ir": [2.72, 2.72, 2.72, 2.72, 2.72, 2.72, 2.72, 2.72, 2.72, 2.72, 2.72, 2.72]}, "next_atom_beyond_those_A": 3.84, "Voronoi_volume_A3": 14.2}, "nearest_atom_to_that_site_now_A": 2.67, "Mg_to_that_A": 4.7, "over_the_lowest_form_eV": {"r²SCAN": 0.13}}, {"form": "D", "Mg": {"neighbours_A": {"Ir": [2.68, 2.68, 2.68, 2.68, 2.72, 2.72, 2.8, 2.8, 2.8, 2.8, 2.87]}, "next_atom_beyond_those_A": 3.67, "Voronoi_volume_A3": 16.0, "from_the_nearest_Ir_site_A": 0.16, "Bader_charge_e": 1.64}, "emptiest_Ir_site_before_it_was_emptied": {"neighbours_A": {"Ir": [2.72, 2.72, 2.72, 2.72, 2.72, 2.72, 2.72, 2.72, 2.72, 2.72, 2.72, 2.72]}, "next_atom_beyond_those_A": 3.84, "Voronoi_volume_A3": 14.2}, "nearest_atom_to_that_site_now_A": 2.56, "Mg_to_that_A": 2.56, "over_the_lowest_form_eV": {"r²SCAN": 0.13}}], "lowest_form_over_the_lowest_state_of_Mg_here_eV": {"r²SCAN": 1.59, "PBEsol": 1.84, "RPBE": 1.51}, "main_hops": [{"hop": 1, "between_forms": ["D", "D"], "atoms_that_move_A": [["Mg", 2.4]], "Mg_at_the_top": {"neighbours_A": {"Ir": [2.48, 2.48, 2.48, 2.48]}, "next_atom_beyond_those_A": 2.98, "Voronoi_volume_A3": 17.9, "Bader_charge_e": 1.63}, "top_over_its_two_ends_eV": {"r²SCAN": [0.8, 0.8]}, "top_over_the_lowest_form_eV": {"r²SCAN": 0.93}}, {"hop": 2, "between_forms": ["D", "C"], "atoms_that_move_A": [["Ir", 2.63]], "Ir_at_the_top": {"neighbours_A": {"Ir": [2.47, 2.48, 2.49, 2.51, 2.85, 2.92, 2.94, 2.97]}, "next_atom_beyond_those_A": 3.45, "Voronoi_volume_A3": 17.7, "Bader_charge_e": 0.06}, "top_over_its_two_ends_eV": {"r²SCAN": [2.53, 2.53]}, "top_over_the_lowest_form_eV": {"r²SCAN": 2.66}}], "lowest_route_in_any_direction": {"hops_in_a_repeat": 7, "repeat_A": 2.72, "highest_hop": 2, "migration_barrier_eV": {"r²SCAN": 2.66, "PBEsol": 2.75, "RPBE": 2.46}}}, {"defect": "Mg as an interstitial, or on a site beside an interstitial Ir atom", "not_calculated": "The learned potential put this defect's forms, and any routes that it found, over 1 eV above another's."}], "at_the_boundary": [{"defect": "Mg on a site", "searched": {"PET-MAD": {"starts": 15, "forms": 3}, "r²SCAN": {"forms": 3}}, "forms": [{"form": "A", "Mg": {"height_A": 0.0, "neighbours_A": {"Ir": [2.73, 2.73, 2.73, 2.73, 2.73, 2.73, 2.73, 2.73, 2.73, 2.73, 2.73, 2.73]}, "next_atom_beyond_those_A": 3.83, "Voronoi_volume_A3": 14.4, "from_the_nearest_Ir_site_A": 0.0, "Bader_charge_e": 1.64}, "over_the_lowest_form_eV": {"r²SCAN": 0.0}}, {"form": "B", "Mg": {"height_A": 2.21, "neighbours_A": {"Ir": [2.72, 2.72, 2.72, 2.72, 2.72, 2.72, 2.73, 2.73, 2.73, 2.74, 2.74, 2.74]}, "next_atom_beyond_those_A": 3.82, "Voronoi_volume_A3": 14.3, "from_the_nearest_Ir_site_A": 0.02, "Bader_charge_e": 1.65}, "over_the_lowest_form_eV": {"r²SCAN": 0.04}}], "lowest_form_over_the_lowest_state_of_Mg_here_eV": {"r²SCAN": 0.0, "PBEsol": 0.0, "RPBE": 0.0}}, {"defect": "Mg in place of Ir, with one Ir vacancy", "searched": {"PET-MAD": {"starts": 59, "forms": 27, "paths": 67}, "r²SCAN": {"forms": 7, "paths": 3, "further_tops_looked_at": 4}}, "forms": [{"form": "A", "Mg": {"height_A": 0.0, "neighbours_A": {"Ir": [2.72, 2.72, 2.72, 2.72, 2.72, 2.72, 2.75, 2.75, 2.75, 2.78, 2.78, 2.78]}, "next_atom_beyond_those_A": 3.83, "Voronoi_volume_A3": 14.5, "from_the_nearest_Ir_site_A": 0.0, "Bader_charge_e": 1.65}, "emptiest_Ir_site_before_it_was_emptied": {"height_A": 0.0, "neighbours_A": {"Ir": [2.72, 2.72, 2.72, 2.72, 2.72, 2.72, 2.73, 2.73, 2.73, 2.73, 2.73, 2.73]}, "next_atom_beyond_those_A": 3.85, "Voronoi_volume_A3": 14.3}, "nearest_atom_to_that_site_now_A": 2.66, "Mg_to_that_A": 5.44, "over_the_lowest_form_eV": {"r²SCAN": 0.0}}, {"form": "B", "Mg": {"height_A": 0.0, "neighbours_A": {"Ir": [2.66, 2.69, 2.69, 2.69, 2.71, 2.71, 2.79, 2.79, 2.79, 2.81, 2.86]}, "next_atom_beyond_those_A": 3.69, "Voronoi_volume_A3": 15.9, "from_the_nearest_Ir_site_A": 0.15, "Bader_charge_e": 1.64}, "emptiest_Ir_site_before_it_was_emptied": {"height_A": 0.0, "neighbours_A": {"Ir": [2.72, 2.72, 2.72, 2.72, 2.72, 2.72, 2.73, 2.73, 2.73, 2.73, 2.73, 2.73]}, "next_atom_beyond_those_A": 3.85, "Voronoi_volume_A3": 14.3}, "nearest_atom_to_that_site_now_A": 2.57, "Mg_to_that_A": 2.57, "over_the_lowest_form_eV": {"r²SCAN": 0.21}}, {"form": "C", "Mg": {"height_A": 0.0, "neighbours_A": {"Ir": [2.71, 2.71, 2.71, 2.71, 2.73, 2.73, 2.73, 2.73, 2.74, 2.75, 2.75, 2.75]}, "next_atom_beyond_those_A": 3.83, "Voronoi_volume_A3": 14.4, "from_the_nearest_Ir_site_A": 0.0, "Bader_charge_e": 1.64}, "emptiest_Ir_site_before_it_was_emptied": {"height_A": 0.0, "neighbours_A": {"Ir": [2.72, 2.72, 2.72, 2.72, 2.72, 2.72, 2.73, 2.73, 2.73, 2.73, 2.73, 2.73]}, "next_atom_beyond_those_A": 3.85, "Voronoi_volume_A3": 14.3}, "nearest_atom_to_that_site_now_A": 2.66, "Mg_to_that_A": 4.71, "over_the_lowest_form_eV": {"r²SCAN": 0.41}}], "lowest_form_over_the_lowest_state_of_Mg_here_eV": {"r²SCAN": 1.17, "PBEsol": 1.45, "RPBE": 1.14}, "main_hops": [{"hop": 1, "between_forms": ["B", "B"], "atoms_that_move_A": [["Mg", 2.43]], "Mg_at_the_top": {"height_A": 0.0, "neighbours_A": {"Ir": [2.4, 2.51, 2.51, 2.53, 2.93, 2.93, 2.93, 2.93]}, "next_atom_beyond_those_A": 3.49, "Voronoi_volume_A3": 17.8, "Bader_charge_e": 1.63}, "top_over_its_two_ends_eV": {"r²SCAN": [0.76, 0.76]}, "top_over_the_lowest_form_eV": {"r²SCAN": 0.98}}, {"hop": 2, "between_forms": ["B", "C"], "atoms_that_move_A": [["Ir", 2.66]], "Ir_at_the_top": {"height_A": 0.0, "neighbours_A": {"Ir": [2.41, 2.49, 2.49, 2.53, 2.84, 2.84, 2.94, 2.94]}, "next_atom_beyond_those_A": 3.4, "Voronoi_volume_A3": 17.5, "Bader_charge_e": 0.05}, "top_over_its_two_ends_eV": {"r²SCAN": [2.3, 2.1]}, "top_over_the_lowest_form_eV": {"r²SCAN": 2.51}}], "lowest_route_along_[1-10]": {"hops_in_a_repeat": 5, "repeat_A": {"[1-10]": 1.36, "[11-2]": 2.35}, "highest_hop": 2, "migration_barrier_eV": {"r²SCAN": 2.51, "PBEsol": 2.56, "RPBE": 2.29}}, "lowest_route_along_[11-2]": {"hops_in_a_repeat": 5, "repeat_A": {"[1-10]": 1.36, "[11-2]": 2.35}, "highest_hop": 2, "migration_barrier_eV": {"r²SCAN": 2.51, "PBEsol": 2.56, "RPBE": 2.29}}}, {"defect": "Mg as an interstitial, or on a site beside an interstitial Ir atom", "not_calculated": "The learned potential put this defect's forms, and any routes that it found, over 1 eV above another's."}], "result": {"in the perfect crystal": {"carried_in_r²SCAN_by": "Mg in place of Ir, with one Ir vacancy", "activation_energy_eV": {"r²SCAN": 4.26, "PBEsol": 4.59, "RPBE": 3.97}}, "along [1-10]": {"carried_in_r²SCAN_by": "Mg in place of Ir, with one Ir vacancy", "activation_energy_eV": {"r²SCAN": 3.68, "PBEsol": 4.01, "RPBE": 3.43}}, "along [11-2]": {"carried_in_r²SCAN_by": "Mg in place of Ir, with one Ir vacancy", "activation_energy_eV": {"r²SCAN": 3.68, "PBEsol": 4.01, "RPBE": 3.43}}, "segregation_energy_eV_negative_if_bound": {"r²SCAN": -0.19, "PBEsol": -0.2, "RPBE": -0.18}, "easiest_top_over_the_lowest_state_in_the_perfect_crystal_eV": {"r²SCAN": 3.49, "PBEsol": 3.81, "RPBE": 3.26}, "easiest_direction_less_the_perfect_crystal_eV": {"r²SCAN": -0.58, "PBEsol": -0.58, "RPBE": -0.54}, "agreement": "The methods agree on the sign. In r²SCAN, PBEsol and RPBE the activation energy is lower along the boundary. They span 0.04 eV, or 7% of the largest.", "with_the_segregation_energy_counted": {"about": "That difference plus the segregation energy is the change in the activation energy of the flux of Mg, while it's dilute and in equilibrium with the perfect crystal. A strongly bound one soon fills its sites, and then gains less.", "easiest_direction_less_the_perfect_crystal_eV": {"r²SCAN": -0.77, "PBEsol": -0.78, "RPBE": -0.71}, "agreement": "The methods agree on the sign. In r²SCAN, PBEsol and RPBE that flux has a lower activation energy along the boundary. They span 0.07 eV, or 9% of the largest."}, "log10_rates": {"about": "The common logarithm of (kT/h) exp(−E/kT), per second, with that activation energy as E. The prefactor is assumed, and entropies and correlation are left out, so it may be off by a few powers of ten.", "at_100_C": {"easiest direction": {"r²SCAN": -36.8, "PBEsol": -41.3, "RPBE": -33.4, "spread": 7.9}, "perfect crystal": {"r²SCAN": -44.6, "PBEsol": -49.1, "RPBE": -40.7, "spread": 8.4}}, "at_400_C": {"easiest direction": {"r²SCAN": -14.4, "PBEsol": -16.9, "RPBE": -12.5, "spread": 4.4}, "perfect crystal": {"r²SCAN": -18.7, "PBEsol": -21.2, "RPBE": -16.6, "spread": 4.6}}}}, "structures": {"of": "Mg in place of Ir, with one Ir vacancy, at the boundary, relaxed in r²SCAN", "cell_A": [[8.1564, -4.7091, 0.0], [8.1564, 4.7091, 0.0], [0.0, 0.0, 26.646]], "boundary_at_z_A": 13.32, "symbols": "Ir Ir Ir Ir Ir Ir Ir Ir Ir Ir Ir Ir Ir Ir Ir Ir Ir Ir Ir Ir Ir Ir Ir Ir Ir Ir Ir Ir Ir Ir Ir Ir Ir Ir Ir Ir Ir Ir Ir Ir Ir Ir Ir Ir Ir Ir Ir Ir Ir Ir Ir Ir Ir Ir Ir Ir Ir Ir Ir Ir Ir Ir Ir Ir Ir Ir Ir Ir Ir Ir Ir Ir Ir Ir Ir Ir Ir Ir Ir Ir Ir Ir Ir Ir Ir Ir Ir Ir Ir Ir Ir Ir Ir Ir Ir Ir Ir Ir Ir Ir Ir Ir Ir Ir Ir Ir Ir Ir Ir Ir Ir Ir Ir Ir Ir Ir Ir Ir Ir Ir Ir Ir Ir Ir Ir Ir Ir Ir Ir Ir Ir Ir Ir Ir Ir Ir Ir Ir Ir Ir Ir Ir Mg", "lowest_form_A": [[0.68, 1.18, 0.0], [3.4, 1.18, 0.0], [4.76, 3.53, 0.0], [4.76, -1.18, 0.0], [6.12, 1.18, 0.0], [7.48, 3.53, 0.0], [7.48, -1.18, 0.0], [8.84, 1.18, 0.0], [10.2, 3.53, 0.0], [10.2, -1.18, 0.0], [11.56, 1.18, 0.0], [14.27, 1.18, 0.0], [2.04, 0.39, 2.23], [2.04, 1.96, 4.45], [0.68, 1.18, 6.68], [2.04, 0.4, 8.9], [2.05, 1.97, 11.11], [2.05, 1.97, 15.53], [2.04, 0.4, 17.74], [0.68, 1.18, 19.97], [2.04, 1.96, 22.2], [2.04, 0.39, 24.41], [4.76, 0.39, 2.23], [4.76, 1.96, 4.44], [3.4, 1.18, 6.66], [4.76, 0.4, 8.9], [4.78, 1.95, 11.14], [3.46, 1.16, 13.32], [4.78, 1.95, 15.51], [4.76, 0.4, 17.75], [3.4, 1.18, 19.98], [4.76, 1.96, 22.2], [4.76, 0.39, 24.41], [6.12, 2.75, 2.23], [6.12, 4.32, 4.45], [4.76, 3.53, 6.67], [6.12, 2.74, 8.9], [6.13, 4.3, 11.12], [4.77, 3.52, 13.32], [6.13, 4.3, 15.52], [6.12, 2.74, 17.75], [4.76, 3.53, 19.97], [6.12, 4.32, 22.2], [6.12, 2.75, 24.41], [6.12, -1.96, 2.23], [6.12, -0.39, 4.44], [4.76, -1.18, 6.67], [6.11, -1.96, 8.88], [6.12, -0.37, 11.13], [4.77, -1.16, 13.32], [6.12, -0.37, 15.51], [6.11, -1.96, 17.76], [4.76, -1.18, 19.97], [6.12, -0.39, 22.2], [6.12, -1.96, 24.41], [7.48, 0.39, 2.23], [7.48, 1.96, 4.44], [6.12, 1.18, 6.67], [7.47, 0.39, 8.9], [7.46, 1.95, 11.13], [7.46, 1.95, 15.51], [7.47, 0.39, 17.75], [6.12, 1.18, 19.97], [7.48, 1.96, 22.2], [7.48, 0.39, 24.41], [8.84, 2.75, 2.23], [8.84, 4.32, 4.45], [7.48, 3.53, 6.66], [8.84, 2.74, 8.88], [8.84, 4.3, 11.11], [7.43, 3.49, 13.32], [8.84, 4.3, 15.53], [8.84, 2.74, 17.76], [7.48, 3.53, 19.98], [8.84, 4.32, 22.2], [8.84, 2.75, 24.41], [8.84, -1.96, 2.23], [8.84, -0.39, 4.45], [7.48, -1.18, 6.66], [8.83, -1.96, 8.9], [8.82, -0.4, 11.12], [7.46, -1.12, 13.32], [8.82, -0.4, 15.52], [8.83, -1.96, 17.74], [7.48, -1.18, 19.98], [8.84, -0.39, 22.2], [8.84, -1.96, 24.41], [10.2, 0.39, 2.24], [10.2, 1.96, 4.44], [8.84, 1.18, 6.67], [10.2, 0.39, 8.9], [10.19, 1.97, 11.1], [8.82, 1.18, 13.32], [10.19, 1.97, 15.54], [10.19, 0.39, 17.75], [8.84, 1.18, 19.97], [10.2, 1.96, 22.2], [10.2, 0.39, 24.41], [11.56, 2.75, 2.24], [11.56, 4.31, 4.45], [10.19, 3.53, 6.68], [11.55, 2.75, 8.9], [11.56, 4.34, 11.12], [10.22, 3.51, 13.32], [11.56, 4.34, 15.52], [11.55, 2.75, 17.75], [10.19, 3.53, 19.97], [11.56, 4.31, 22.2], [11.55, 2.75, 24.41], [11.56, -1.96, 2.23], [11.56, -0.39, 4.44], [10.2, -1.18, 6.68], [11.57, -1.96, 8.88], [11.55, -0.4, 11.1], [10.2, -1.15, 13.32], [11.55, -0.4, 15.54], [11.57, -1.96, 17.76], [10.2, -1.18, 19.97], [11.56, -0.39, 22.2], [11.55, -1.96, 24.41], [12.91, 0.39, 2.24], [12.91, 1.96, 4.44], [11.56, 1.18, 6.67], [12.92, 0.39, 8.9], [12.92, 1.97, 11.1], [11.56, 1.18, 13.32], [12.92, 1.97, 15.54], [12.92, 0.39, 17.75], [11.56, 1.18, 19.98], [12.92, 1.96, 22.2], [12.91, 0.39, 24.41], [15.64, 0.39, 2.23], [15.63, 1.96, 4.45], [14.28, 1.18, 6.68], [15.64, 0.39, 8.9], [15.62, 1.96, 11.11], [14.24, 1.17, 13.32], [15.62, 1.96, 15.53], [15.64, 0.39, 17.74], [14.28, 1.18, 19.97], [15.64, 1.96, 22.2], [15.63, 0.39, 24.41], [0.68, 1.18, 13.32]], "top_of_the_easiest_route_A": [[0.68, 1.18, 0.0], [3.4, 1.18, 0.0], [4.76, 3.53, 0.0], [4.76, -1.18, 0.0], [6.12, 1.18, 0.0], [7.48, 3.53, 0.0], [7.48, -1.18, 0.0], [8.84, 1.18, 0.0], [10.2, 3.53, 0.0], [10.2, -1.18, 0.0], [11.56, 1.18, 0.0], [14.27, 1.18, 0.0], [2.04, 0.39, 2.23], [2.04, 1.96, 4.44], [0.68, 1.17, 6.68], [2.04, 0.4, 8.91], [2.08, 1.99, 11.12], [2.08, 1.99, 15.53], [2.04, 0.4, 17.74], [0.68, 1.17, 19.96], [2.04, 1.96, 22.2], [2.04, 0.39, 24.42], [4.76, 0.39, 2.23], [4.76, 1.96, 4.44], [3.4, 1.18, 6.66], [4.75, 0.39, 8.88], [4.8, 1.94, 11.04], [4.8, 1.94, 15.6], [4.75, 0.39, 17.76], [3.4, 1.18, 19.98], [4.76, 1.96, 22.21], [4.76, 0.39, 24.42], [6.12, 2.75, 2.23], [6.12, 4.32, 4.44], [4.76, 3.53, 6.67], [6.13, 2.75, 8.88], [6.13, 4.33, 11.12], [3.95, 2.49, 13.32], [6.13, 4.33, 15.52], [6.12, 2.76, 17.76], [4.76, 3.53, 19.97], [6.12, 4.32, 22.2], [6.12, 2.75, 24.41], [6.12, -1.96, 2.23], [6.12, -0.39, 4.44], [4.76, -1.18, 6.67], [6.11, -1.96, 8.88], [6.09, -0.4, 11.1], [4.72, -1.16, 13.32], [6.09, -0.4, 15.54], [6.11, -1.96, 17.76], [4.76, -1.18, 19.97], [6.12, -0.39, 22.2], [6.12, -1.96, 24.41], [7.48, 0.39, 2.24], [7.48, 1.96, 4.44], [6.11, 1.18, 6.65], [7.46, 0.4, 8.88], [7.47, 1.99, 11.11], [6.11, 1.16, 13.32], [7.47, 1.99, 15.54], [7.46, 0.4, 17.76], [6.12, 1.18, 19.99], [7.48, 1.96, 22.2], [7.48, 0.39, 24.41], [8.84, 2.75, 2.23], [8.84, 4.32, 4.44], [7.48, 3.53, 6.66], [8.84, 2.74, 8.88], [8.85, 4.32, 11.12], [7.42, 3.56, 13.32], [8.86, 4.32, 15.52], [8.84, 2.74, 17.76], [7.48, 3.53, 19.99], [8.84, 4.32, 22.2], [8.84, 2.75, 24.41], [8.84, -1.96, 2.23], [8.84, -0.39, 4.44], [7.48, -1.18, 6.67], [8.84, -1.96, 8.9], [8.8, -0.39, 11.09], [7.43, -1.17, 13.32], [8.8, -0.39, 15.55], [8.84, -1.96, 17.74], [7.48, -1.18, 19.97], [8.84, -0.39, 22.2], [8.84, -1.96, 24.42], [10.2, 0.39, 2.23], [10.2, 1.96, 4.44], [8.84, 1.18, 6.68], [10.2, 0.38, 8.9], [10.2, 1.96, 11.1], [8.8, 1.21, 13.32], [10.2, 1.96, 15.54], [10.2, 0.38, 17.75], [8.84, 1.18, 19.96], [10.2, 1.96, 22.2], [10.2, 0.39, 24.41], [11.56, 2.75, 2.23], [11.56, 4.32, 4.44], [10.2, 3.54, 6.67], [11.55, 2.75, 8.9], [11.54, 4.32, 11.13], [10.18, 3.48, 13.32], [11.54, 4.32, 15.52], [11.55, 2.75, 17.75], [10.2, 3.54, 19.98], [11.56, 4.32, 22.2], [11.56, 2.75, 24.41], [11.56, -1.96, 2.23], [11.56, -0.39, 4.44], [10.2, -1.18, 6.66], [11.58, -1.96, 8.87], [11.58, -0.43, 11.18], [10.0, -1.06, 13.32], [11.58, -0.43, 15.47], [11.57, -1.96, 17.78], [10.2, -1.18, 19.99], [11.56, -0.39, 22.2], [11.56, -1.96, 24.42], [12.91, 0.39, 2.23], [12.91, 1.96, 4.44], [11.56, 1.18, 6.68], [12.91, 0.39, 8.91], [12.92, 1.94, 11.12], [11.57, 1.18, 13.32], [12.92, 1.94, 15.52], [12.91, 0.39, 17.74], [11.56, 1.18, 19.97], [12.91, 1.96, 22.2], [12.91, 0.39, 24.41], [15.64, 0.39, 2.23], [15.63, 1.96, 4.45], [14.27, 1.18, 6.67], [15.64, 0.4, 8.9], [15.64, 1.95, 11.11], [14.25, 1.17, 13.32], [15.64, 1.95, 15.53], [15.64, 0.4, 17.75], [14.27, 1.18, 19.98], [15.64, 1.96, 22.2], [15.64, 0.39, 24.42], [0.82, 1.18, 13.32]]}, "run_times": ["search for forms and paths on the learned potential PET-MAD, 12 runs (107 to 144 atoms): 2 to 2,163 s each on 8 vCPUs (AMD EPYC, Intel Xeon).", "search for forms and paths on the learned potential PET-MAD, 2 runs (143 to 145 atoms): 216 to 5,314 s each on 16 vCPUs (Intel Xeon).", "force constants on the learned potential PET-MAD, from which DFT's optimiser starts, 7 runs (143 to 144 atoms): 52 to 101 s each on 8 vCPUs (AMD EPYC, Intel Xeon).", "r²SCAN relaxations of forms, paths and saddles in the DFT code, 8 runs (143 to 144 atoms): 14 to 57 s each on one H100.", "r²SCAN single point, with a search for lower electronic states, in the DFT code, 14 runs (107 to 144 atoms): 41 to 85 s each on one H100.", "PBEsol stresses of the perfect crystal, for its lattice, in the DFT code (1 atoms): 5 s on 16 vCPUs (AMD EPYC).", "PBEsol single point, with a search for lower electronic states, in the DFT code, 4 runs (143 to 144 atoms): 24 to 34 s each on one H100.", "RPBE stresses of the perfect crystal, for its lattice, in the DFT code (1 atoms): 5 s on 16 vCPUs (AMD EPYC).", "RPBE single point, with a search for lower electronic states, in the DFT code, 4 runs (143 to 144 atoms): 27 to 30 s each on one H100.", "r²SCAN single point, with a search for lower electronic states, in the DFT code, 2 runs (108 to 144 atoms): 49 to 61 s each on one H200.", "PBEsol single point, with a search for lower electronic states, in the DFT code (144 atoms): 27 s on one H200.", "RPBE single point, with a search for lower electronic states, in the DFT code (144 atoms): 25 s on one H200.", "r²SCAN relaxations of forms, paths and saddles in the DFT code, 6 runs (107 to 108 atoms): 341 to 806 s each on 8 vCPUs (AMD EPYC, AMD EPYC 9755, Intel Xeon).", "PBEsol single point, with a search for lower electronic states, in the DFT code, 5 runs (107 to 108 atoms): 218 to 272 s each on 8 vCPUs (AMD EPYC, AMD EPYC 9755).", "RPBE single point, with a search for lower electronic states, in the DFT code, 5 runs (107 to 108 atoms): 241 to 415 s each on 8 vCPUs (AMD EPYC, AMD EPYC 9755)."]}